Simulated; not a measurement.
{"formula": "CaSi(BO3)2", "space_group": "R-3", "property": "point defect", "of": {"defect": "Ho on Ca's site"}, "method": {"name": "r²SCAN supercell at one k-point, searched from several starting structures in PBEsol, corrected for its size, and set against HSE06's band edges, with the 4f electrons of Ho held in the core, as many as Ho³⁺ has", "program": "VASP 6.6.1, with our DFT code for the band edges and the permittivity, and pydefect 0.10.1 for the correction", "known_error": "This sort of defect wasn't checked systematically, but donors' levels deeper than 0.1 eV were 0.4 eV from measured ones on average, and anion vacancies' 0.6 eV; any level at which the 4f shell of Ho gains or loses an electron is missing, and so is any charge that needs one; formation energies were 0.5 eV off for Schottky and Frenkel pairs, nearly all in halides, and a like calculation of neutral oxygen vacancies was 0.8 eV off."}, "notes": ["Charges from +1 to −3 were calculated, in a supercell of 110 atoms whose images lie 10.6 Å apart. There, at one mean-value k-point, away from Γ, VASP relaxed 17 defect structures with PBEsol, and then, with r²SCAN, the best at each charge that the defect held. A relaxation stops, often at its first step in the second functional, once it is predicted to gain under 4 meV more in the first or 8 meV in the second, and that gain is counted. One that runs out of steps may have up to 50 meV left. The size correction (after Kumagai and Oba) uses a static permittivity of 7.3 to 9.0 by axis.", "The 4f electrons of Ho are held in the core, so any band edge, level or trapping that they would bring is left out.", "The remaining notes are on the crystal's structure and ground state.", "The gap in r²SCAN is typically 20 to 30% too narrow, by our tests."], "caution": "Some of these results are doubtful; see the notes after them.", "values": {"host_band_gap_eV": 7.85, "stable_charges": [1, 0, -1, -2, -3], "transition_levels": [{"charges": "+1/0", "above_valence_band_eV": 6.69, "below_conduction_band_eV": 1.16}, {"charges": "0/-1", "above_valence_band_eV": 6.78, "below_conduction_band_eV": 1.07}, {"charges": "-1/-2", "above_valence_band_eV": 7.24, "below_conduction_band_eV": 0.61}, {"charges": "-2/-3", "above_valence_band_eV": 7.4, "below_conduction_band_eV": 0.45}], "formation_energy_with_fermi_level_at_valence_band_top_eV": {"+1": -3.73, "0": 2.97, "-1": 9.75, "-2": 16.99, "-3": 24.39}, "formation_energy_with_fermi_level_in_mid_gap_eV": 0.2, "growth_for_these_energies": {"favours_the_defect": "most", "chemical_potentials_from_elements_at_0_K_eV": {"Ho": -4.03, "Ca": -3.05}, "in_equilibrium_with": ["the phases into which the crystal would decompose, in its place", "solid CaB₂O₄ from the Materials Project", "solid B₆O from the Materials Project", "solid Ca₂B₆O₁₁ from the Materials Project", "solid HoBO₃ from the Materials Project"]}, "unpaired_electrons_outside_4f_shells": {"+1": 0, "0": 1, "-1": 0, "-2": 1, "-3": 0}, "capture_of_a_carrier": {"charge_before": 0, "captures": "hole", "zero_phonon_line_eV": 6.69, "relaxation_energy_eV": 2.17, "mean_phonon_energy_meV": 94, "huang_rhys_factor": 23.1, "classical_barrier_to_nonradiative_capture_eV": 2.35, "emission_peak_if_radiative_eV": 4.52, "emission_width_at_300_K_eV": 1.09}}, "structure": {"cell": {"a": 4.616, "c": 15.314}, "sites": [["Ca", "3a", 0, 0, 0], ["Si", "3b", 0, 0, 0.5], ["B", "6c", 0, 0, 0.2307], ["O", "18f", 0.0102, 0.4048, 0.9016]], "relaxed_in": "r²SCAN", "starting_structure": "a calculated one from the Open Quantum Materials Database"}, "ground_state": {"method": "r²SCAN", "program": "our DFT code", "energy_above_hull_meV_per_atom": 68, "magnetic_order": "none"}, "notes_on_the_results": {"notes": ["Aligned by the mean electrostatic potential, HSE06's valence-band top lies 0.89 eV below r²SCAN's, and its conduction-band bottom 0.22 eV above r²SCAN's, whose gap is 6.74 eV with the supercell's settings. Unless it is said below, a deep level stays put while those edges move, so its depth changes by that edge's shift.", "At a charge of +1, it has 6 O at 2.32 Å, where Ca had 6 O at 2.38 Å. At a charge of 0, with one unpaired electron and 67% of the atoms' spin on one B and one Ho, it has 6 O at 2.23 to 2.52 Å and 1 B at 2.67 Å, where Ca had 6 O at 2.38 Å, and lies 0.3 Å off the site. At a charge of −1, it has 5 O at 2.19 to 2.62 Å and 1 B at 2.46 Å, where Ca had 6 O at 2.38 Å (of which 1 O is now 2.68 Å away), and lies 0.4 Å off the site. At a charge of −2, with one unpaired electron and 62% of the atoms' spin on one B and one Ho, it has 5 O at 2.21 to 2.62 Å and 2 B at 2.46 to 2.62 Å, where Ca had 6 O at 2.38 Å (of which 1 O is now 2.80 Å away), and lies 0.6 Å off the site. At a charge of −3, it has 4 O at 2.22 to 2.63 Å and 2 B at 2.44 to 2.47 Å, where Ca had 6 O at 2.38 Å (of which 2 O are now 2.74 to 2.89 Å away), and lies 0.7 Å off the site.", "These energies put the crystal 68 meV per atom above its competing phases of other formulas, so it is taken as level with them, which narrows the chemical potentials' range or fixes them.", "At a charge of 0 the defect can capture a hole from the valence-band top, which frees 6.69 eV. The atoms then move, by 4.0 amu^½ Å in mass-weighted distance, and give 2.17 eV to phonons, so the emission peaks at 4.52 eV. Of that relaxation, 0.40 eV is the correction for the cell's size, mostly for the ions' polarisation beyond it. The motion and its forces are only those within the cell. By the forces that set off that motion, the phonons' mean energy is 94 meV, and so the Huang–Rhys factor is 23. That makes the band 1.06 eV wide at half its height in the cold, and 1.09 eV at 300 K. The two states' parabolas cross 2.4 eV up, which is the classical barrier to capture without light. Any error in HSE06's gap passes into these energies. Stiff modes rule the phonons' mean energy, so the Huang–Rhys factor is a lower bound. This isn't the light of a transition within Ho's own d or f shells, which wasn't calculated. The hole is taken from its band's edge, though by this method it first traps itself in this crystal, by 0.94 eV, which would lower the zero-phonon line by as much. In our tests in GaN, this method's emission peaks were 0.15 to 0.9 eV too low.", "O₂ is taken as no richer than at 1000 K and 1 bar, and all else is at 0 K. With the Fermi level less than 3.73 eV above the valence-band top its energy is below zero, so it would form until it had pushed the Fermi level back. No growth is in equilibrium with so unstable a crystal. Its own atoms' chemical potentials are on average 0.07 eV higher than those that are used, and one element's may be many times that, which would shift the formation energies, but not the levels.", "The size correction reaches 1.8 eV, so the energy at a charge of −3 is less sure. By this method, the last electron at a charge of −1, −2 and −3 is bound hardly more deeply, if at all, than one that traps itself in the perfect crystal, which gains 1.11 eV with its self-interaction avoided. So it may belong or pass to the host, and those charges may not be stable. The charges 0 and −2 are stable by 0.08 eV at most, which is within this method's error, so they may not all be stable. Only the nearest neighbours are listed, so longer bonds may be left out. HSE06 often makes so wide a gap too narrow, by a few tenths of an eV or, in the widest, by over 2 eV, so levels may lie further from one edge or both than is given, and one just inside the true gap may be missed. The edges' error also passes into the formation energies of charged states, and of those with a shallow or localised carrier."]}, "run_times": {"this_property": ["Our DFT code, r²SCAN single point (10 atoms, 100 k-points): 5 s on 4 vCPUs (AMD EPYC).", "Our DFT code, HSE06 single point with band energies (10 atoms, 4×4×4 k-mesh, bands at 2 k-points): 29 s on 16 vCPUs (AMD EPYC).", "Our DFT code, r²SCAN single point with band energies (10 atoms, 200 k-points, bands at 4 k-points): 9 s on 4 vCPUs (AMD EPYC).", "Our DFT code, r²SCAN DFPT Γ-point phonons, permittivity and Born charges with their ground state (10 atoms, 100 k-points, further k-points of its own for the field's response): 13 s on 16 vCPUs (AMD EPYC).", "pydefect, finite-size charge corrections, 20 runs: 2 to 4 s each on 4 vCPUs, summing to 55 s.", "Its runs, timed or not, include those on the perfect crystal, and any on an element, but not those behind its hull of competing phases."]}}